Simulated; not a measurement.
{"formula": "YAsO4", "space_group": "I4_1/amd", "property": "formation and cohesive energy", "units": {"formation energy": "eV per atom", "cohesive energy": "eV per atom"}, "notes": ["These energies are for 0 K, without zero-point motion, and without spin–orbit coupling unless their method names it.", "The starting structure is a calculated one from the Materials Project, with 12 atoms in the primitive cell.", "A method without structure_from relaxed the crystal itself. Its time sums all of its runs on this crystal, with any search of magnetic orders. A method with structure_from starts from that ground state, whose runs its time leaves out, and so does one with relaxed_again_from, which then relaxes the crystal by its own method. Runs on elements and free atoms, which many crystals share, are mostly left out too. Machines differ, so like runs' times can differ severalfold. K-points are counted before symmetry."], "calculated": {"the local density approximation": [{"method": "LDA", "program": "our DFT code", "notes": ["Its PAW files were made for PBE, and in tests two programs' LDA formation energies typically differed by 0.01 eV per atom, and by 0.02 in oxides."], "values": {"formation energy": -2.715}, "vCPU_hours": 0.034, "longest_run": "Our DFT code, LDA single point (12 atoms, 256 k-points): 8 s on 4 vCPUs (AMD EPYC)"}], "GGAs": [{"method": "BLYP", "program": "our DFT code", "values": {"formation energy": -2.416}, "vCPU_hours": 0.03, "longest_run": "Our DFT code, BLYP relaxation (12 atoms, 4×4×4 k-mesh, 7 steps): 7 s on 4 vCPUs (AMD EPYC)"}, {"method": "PBE", "program": "VASP 6.6.1", "values": {"formation energy": -2.383}}, {"method": "PBE", "program": "our DFT code", "values": {"formation energy": -2.376}, "vCPU_hours": 0.041, "longest_run": "Our DFT code, PBE single point (12 atoms, 256 k-points): 12 s on 4 vCPUs (AMD EPYC)"}, {"method": "PBEsol", "program": "our DFT code", "values": {"formation energy": -2.46}, "vCPU_hours": 0.05, "longest_run": "Our DFT code, PBEsol relaxation (12 atoms, 4×4×4 k-mesh, 7 steps): 19 s on 4 vCPUs (AMD EPYC)"}, {"method": "PBEsol", "program": "VASP 6.6.1", "values": {"formation energy": -2.476}}, {"method": "revPBE", "program": "our DFT code", "values": {"formation energy": -2.221}, "vCPU_hours": 0.029, "longest_run": "Our DFT code, revPBE relaxation (12 atoms, 4×4×4 k-mesh, 7 steps): 6 s on 4 vCPUs (AMD EPYC)"}, {"method": "RPBE", "program": "our DFT code", "values": {"formation energy": -2.212}, "vCPU_hours": 0.029, "longest_run": "Our DFT code, RPBE relaxation (12 atoms, 4×4×4 k-mesh, 7 steps): 6 s on 4 vCPUs (AMD EPYC)"}], "GGAs with dispersion forces": [{"method": "BEEF-vdW", "program": "VASP 6.6.1", "values": {"formation energy": -2.406}}, {"method": "optB86b-vdW", "program": "VASP 6.6.1", "values": {"formation energy": -2.55}}, {"method": "PBE+D3", "program": "our DFT code", "values": {"formation energy": -2.438}, "vCPU_hours": 0.047, "longest_run": "Our DFT code, PBE+D3 single point (12 atoms, 256 k-points): 12 s on 4 vCPUs (AMD EPYC)"}, {"method": "rev-vdW-DF2", "program": "VASP 6.6.1", "values": {"formation energy": -2.529}}, {"method": "revPBE+D3", "program": "our DFT code", "values": {"formation energy": -2.351}, "vCPU_hours": 0.032, "longest_run": "Our DFT code, revPBE+D3 single point (12 atoms, 4×4×4 k-mesh, spin-polarised): 6 s on 4 vCPUs (AMD EPYC)"}, {"method": "rVV10", "program": "VASP 6.6.1", "values": {"formation energy": -2.505}}, {"method": "vdW-DF-cx", "program": "VASP 6.6.1", "values": {"formation energy": -2.505}}, {"method": "vdW-DF2", "program": "VASP 6.6.1", "values": {"formation energy": -2.539}}, {"method": "vdW-DF3-opt2", "program": "VASP 6.6.1", "values": {"formation energy": -2.563}}], "meta-GGAs": [{"method": "LAK", "program": "VASP 6.6.1", "values": {"formation energy": -2.65}, "notes_on_the_results": {"notes": ["Its formation energy is from hcp Y (space group P6_3/mmc, ferromagnetic in LAK, unlike the real metal), grey As (space group R-3m) and O₂ molecules."]}}, {"method": "MS2", "program": "VASP 6.6.1", "values": {"formation energy": -2.552}, "notes_on_the_results": {"notes": ["Its formation energy is from hcp Y (space group P6_3/mmc, ferromagnetic in MS2, unlike the real metal), grey As (space group R-3m) and O₂ molecules."]}}, {"method": "revTPSS", "program": "VASP 6.6.1", "notes": ["In our tests this functional took one or more elements, which it isn't run on, to energies that seem too low by over 0.1 eV per atom. A compound could do the same."], "values": {"formation energy": -2.427}}, {"method": "r²SCAN", "program": "our DFT code", "values": {"formation energy": -2.621, "cohesive energy": 5.68}, "vCPU_hours": 0.046, "longest_run": "Our DFT code, r²SCAN single point with band energies (12 atoms, 4×4×4 k-mesh, bands at 60 k-points): 12 s on 4 vCPUs (AMD EPYC)", "notes_on_the_results": {"notes": ["Its formation energy is from hcp Y (space group P6_3/mmc, ferromagnetic in r²SCAN, unlike the real metal; the moments lower it by about 40 meV per atom), black As (space group Cmce, not its usual form) and O₂ molecules."]}}, {"method": "r²SCAN", "program": "VASP 6.6.1", "values": {"formation energy": -2.61, "cohesive energy": 5.65}, "notes_on_the_results": {"notes": ["Its formation energy is from hcp Y (space group P6_3/mmc, ferromagnetic in r²SCAN, unlike the real metal; the moments lower it by about 40 meV per atom), black As (space group Cmce, not its usual form) and O₂ molecules."]}}, {"method": "r²SCAN", "program": "ABINIT 10.8.3", "notes": ["With this program's PAW files, the formation energies of some oxides, nitrides and fluorides lay 0.04 to 0.07 eV per atom from another program's in tests."], "values": {"formation energy": -2.61}, "notes_on_the_results": {"notes": ["Its formation energy is from hcp Y (space group P6_3/mmc, ferromagnetic in r²SCAN, unlike the real metal; the moments lower it by about 40 meV per atom), black As (space group Cmce, not its usual form) and O₂ molecules."]}}, {"method": "r²SCAN+D3", "program": "our DFT code", "values": {"formation energy": -2.658}, "vCPU_hours": 0.051, "longest_run": "Our DFT code, r²SCAN+D3 single point with band energies (12 atoms, 4×4×4 k-mesh, bands at 60 k-points): 11 s on 4 vCPUs (AMD EPYC)", "notes_on_the_results": {"notes": ["Its formation energy is from hcp Y (space group P6_3/mmc, ferromagnetic in r²SCAN+D3, unlike the real metal; the moments lower it by about 40 meV per atom), grey As (space group R-3m) and O₂ molecules."]}}, {"method": "r²SCAN+D4", "program": "our DFT code", "values": {"formation energy": -2.668}, "vCPU_hours": 0.037, "longest_run": "Our DFT code, r²SCAN+D4 single point (12 atoms, 4×4×4 k-mesh, spin-polarised): 7 s on 4 vCPUs (AMD EPYC)", "notes_on_the_results": {"notes": ["Its formation energy is from hcp Y (space group P6_3/mmc, ferromagnetic in r²SCAN+D4, unlike the real metal; the moments lower it by about 40 meV per atom), grey As (space group R-3m) and O₂ molecules."]}}, {"method": "r²SCAN+rVV10", "program": "our DFT code", "values": {"formation energy": -2.675, "cohesive energy": 5.81}, "vCPU_hours": 0.043, "longest_run": "Our DFT code, r²SCAN+rVV10 single point (12 atoms, 4×4×4 k-mesh, spin-polarised): 9 s on 4 vCPUs (AMD EPYC)", "notes_on_the_results": {"notes": ["Its formation energy is from hcp Y (space group P6_3/mmc, ferromagnetic in r²SCAN+rVV10, unlike the real metal; the moments lower it by about 40 meV per atom), grey As (space group R-3m) and O₂ molecules."]}}, {"method": "SCAN", "program": "VASP 6.6.1", "values": {"formation energy": -2.629}, "notes_on_the_results": {"notes": ["Its formation energy is from hcp Y (space group P6_3/mmc, ferromagnetic in SCAN, unlike the real metal), grey As (space group R-3m) and O₂ molecules."]}}], "hybrid functionals": [{"method": "B3LYP", "program": "our DFT code", "values": {"formation energy": -2.58}, "vCPU_hours": 0.18, "longest_run": "Our DFT code, B3LYP relaxation (12 atoms, 3×3×3 k-mesh, 6 steps): 15 s on 16 vCPUs (AMD EPYC)", "notes_on_the_results": {"notes": ["Its formation energy is from hcp Y (space group P6_3/mmc, antiferromagnetic in the lowest state that our search found in B3LYP, unlike the real metal), grey As (space group R-3m) and O₂ molecules."]}}, {"method": "HSE06", "program": "our DFT code", "values": {"formation energy": -2.504}, "vCPU_hours": 0.21, "longest_run": "Our DFT code, HSE06 single point with band energies (12 atoms, 32 k-points, bands at 2 k-points): 23 s on 16 vCPUs (Intel Xeon)", "notes_on_the_results": {"notes": ["Its formation energy is from hcp Y (space group P6_3/mmc, ferromagnetic in the lowest state that our search found in HSE06, unlike the real metal; the moments lower it by about 50 meV per atom), grey As (space group R-3m) and O₂ molecules."]}}, {"method": "HSE06", "program": "VASP 6.6.1", "values": {"formation energy": -2.524}, "notes_on_the_results": {"notes": ["Its formation energy is from hcp Y (space group P6_3/mmc, ferromagnetic in the lowest state that our search found in HSE06, unlike the real metal; the moments lower it by about 50 meV per atom), grey As (space group R-3m) and O₂ molecules."]}}, {"method": "HSE06+D3", "program": "our DFT code", "values": {"formation energy": -2.571}, "vCPU_hours": 0.22, "longest_run": "Our DFT code, HSE06+D3 relaxation (12 atoms, 3×3×3 k-mesh, 6 steps): 27 s on 16 vCPUs (AMD EPYC)", "notes_on_the_results": {"notes": ["Its formation energy is from hcp Y (space group P6_3/mmc, antiferromagnetic in the lowest state that our search found in HSE06+D3, unlike the real metal), grey As (space group R-3m) and O₂ molecules."]}}, {"method": "HSEsol", "program": "our DFT code", "values": {"formation energy": -2.591}, "vCPU_hours": 0.36, "longest_run": "Our DFT code, HSEsol relaxation (12 atoms, 3×3×3 k-mesh, 5 steps): 42 s on 16 vCPUs (Intel Xeon)", "notes_on_the_results": {"notes": ["Its formation energy is from hcp Y (space group P6_3/mmc, ferromagnetic in the lowest state that our search found in HSEsol, unlike the real metal), black As (space group Cmce; HSEsol puts this form 19 meV per atom lower than grey As) and O₂ molecules."]}}, {"method": "PBE0", "program": "our DFT code", "values": {"formation energy": -2.515}, "vCPU_hours": 0.2, "longest_run": "Our DFT code, PBE0 relaxation (12 atoms, 3×3×3 k-mesh, 5 steps): 20 s on 16 vCPUs (Intel Xeon)", "notes_on_the_results": {"notes": ["Its formation energy is from hcp Y (space group P6_3/mmc, ferromagnetic in the lowest state that our search found in PBE0, unlike the real metal), grey As (space group R-3m) and O₂ molecules."]}}, {"method": "r²SCAN0", "program": "our DFT code", "values": {"formation energy": -2.672}, "vCPU_hours": 0.21, "longest_run": "Our DFT code, r²SCAN0 relaxation (12 atoms, 3×3×3 k-mesh, 6 steps): 19 s on 16 vCPUs (Intel Xeon)", "notes_on_the_results": {"notes": ["Its formation energy is from hcp Y (space group P6_3/mmc, antiferromagnetic in the lowest state that our search found in r²SCAN0, unlike the real metal), grey As (space group R-3m) and O₂ molecules."]}}, {"method": "r²SCANh", "program": "our DFT code", "values": {"formation energy": -2.642}, "vCPU_hours": 0.17, "longest_run": "Our DFT code, r²SCANh single point with band energies (12 atoms, 32 k-points, bands at 2 k-points): 14 s on 16 vCPUs (AMD EPYC)", "notes_on_the_results": {"notes": ["Its formation energy is from hcp Y (space group P6_3/mmc, ferromagnetic in the lowest state that our search found in r²SCANh, unlike the real metal; the moments lower it by about 75 meV per atom), grey As (space group R-3m) and O₂ molecules."]}}]}, "without_a_value": [{"methods": ["AM05 in VASP"], "why": "Our set-up doesn't run it."}, {"methods": ["optB88-vdW in VASP"], "why": "Our set-up doesn't run it."}, {"methods": ["r²SCAN-L in VASP"], "why": "Our set-up doesn't run it."}, {"methods": ["OFR2 in VASP"], "why": "Our set-up doesn't run it."}]}